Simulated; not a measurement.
{"formula": "Sr2PdCu3Sb4", "space_group": "P-4m2", "property": "relaxed structure and formation energy", "method": {"name": "r²SCAN", "program": "dft", "known_error": "On compounds other than oxides and halides in our tests, it missed measured formation enthalpies by 0.06 eV per atom and volumes by 1.6% on average. Its competing phases and elements may have used any of our builds. Put on one zero, their energies agreed within 0.13 meV per atom in nine of ten, but about one magnetic run in fifty ended in another state."}, "notes": ["A learned potential took the relaxation's first steps, and DFT finished it. No distortion of lower symmetry was looked for, except any that an order of spins or orbitals brings, so the crystal may be unstable against one.", "The values with spin–orbit coupling rest on a further run, with no atom moved. All the others leave it out.", "The hull is built from a list of measured and predicted phases of these elements, in the same method. Most of those were relaxed by a learned potential and then loosely by DFT, which in a few left the potential's cell as it was.", "In our tests the cohesive energies of 22 transition metals missed by 0.4 eV per atom on average, and a compound carries its elements' errors in proportion.", "The states at the Fermi level are averaged over about 0.1 eV.", "A label such as Cu1 counts that element's sites, in the structure's order.", "The formation energy is relative to fcc Sr (ferromagnetic in r²SCAN, unlike the real metal; the moments lower that metal by about 8 meV per Sr atom), fcc Pd (ferromagnetic in r²SCAN, unlike the real metal; the moments lower that metal by about 10 meV per Pd atom), fcc Cu and rhombohedral Sb.", "Our list of phases has no other structure of this formula, so none was compared."], "values": {"formation_energy_eV_per_atom": -0.568, "energy_above_hull_meV_per_atom": 36, "cohesive_energy_eV_per_atom": 3.52, "band_gap_eV": 0.0, "states_at_fermi_level_per_eV_per_atom": 0.37, "unenhanced_sommerfeld_coefficient_mJ_per_K2_per_mol_of_atoms": 0.86, "density_g_per_cm3": 7.02, "volume_Å3_per_atom": 22.68, "magnetic_order": "none", "formation_energy_with_spin_orbit_eV_per_atom": -0.566, "band_gap_with_spin_orbit_eV": 0.0, "states_at_fermi_level_with_spin_orbit_per_eV_per_atom": 0.36, "dimensions_of_bonding": 3, "is_polar": false, "nearest_neighbours_Å": {"Cu–Sb": 2.57, "Pd–Sb": 2.69, "Sr–Pd": 3.43}, "neighbours": {"Sr": "2 Pd at 3.43 Å, 6 Cu (2 at 3.43 and 4 at 3.55 Å) and 8 Sb (4 at 3.47 and 4 at 3.61 Å) [1 more Sb at 3.92 Å]", "Pd": "4 Sb at 2.69 Å, 4 Cu at 3.27 Å and 4 Sr at 3.43 Å", "Cu1": "4 Sb at 2.69 Å, 4 Pd at 3.27 Å and 4 Sr at 3.43 Å", "Cu2": "5 Sb (1 at 2.57 and 4 at 2.69 Å) and 4 Sr at 3.55 Å", "Sb1 and Sb2": "4 Cu at 2.69 Å, 4 Sb at 3.27 Å and 4 Sr at 3.61 Å [distorted cuboctahedron]", "Sb3": "3 Cu (1 at 2.57 and 2 at 2.69 Å), 2 Pd at 2.69 Å and 4 Sr at 3.47 Å [1 more Sr at 3.92 Å]"}, "lowest_mixture_of_other_formulas": [{"formula": "SrCuSb", "space_group": "P6_3/mmc", "share_of_atoms": 0.6, "formation_energy_eV_per_atom": -0.835, "structure_is_from": "the Materials Project"}, {"formula": "PdSb2", "space_group": "Pa-3", "share_of_atoms": 0.3, "formation_energy_eV_per_atom": -0.344, "structure_is_from": "the Materials Project"}, {"formula": "Cu", "share_of_atoms": 0.1}], "energy_above_that_mixture_meV_per_atom": 36}, "structure": {"cell": {"a": 4.618, "c": 10.638}, "sites": [["Sr", "2g", 0, 0.5, 0.2388], ["Pd", "1a", 0, 0, 0], ["Cu", "1b", 0.5, 0.5, 0], ["Cu", "2g", 0, 0.5, 0.6292], ["Sb", "1c", 0.5, 0.5, 0.5], ["Sb", "1d", 0, 0, 0.5], ["Sb", "2g", 0, 0.5, 0.8706]], "relaxed_in": "r²SCAN", "before_relaxation": {"source": "a calculated one from the Alexandria database", "space_group": "P-4m2", "cell": {"a": 4.641, "c": 10.765}, "sites": [["Sr", "2g", 0, 0.5, 0.2392], ["Pd", "1a", 0, 0, 0], ["Cu", "1b", 0.5, 0.5, 0], ["Cu", "2g", 0, 0.5, 0.6312], ["Sb", "1c", 0.5, 0.5, 0.5], ["Sb", "1d", 0, 0, 0.5], ["Sb", "2g", 0, 0.5, 0.8706]]}}, "notes_on_the_results": {"notes": ["No lower state came from starting with parallel spins."]}, "run_times": {"relaxation_and_ground_state": ["The learned potential PET-MAD, first guess at the structure, which DFT may not use (10 atoms): 12 s on 4 vCPUs (Intel Xeon).", "r²SCAN single point, 5 runs (10 atoms): from 14 s (144 k-points, light settings) to 28 s (384 k-points) on 4 vCPUs (AMD EPYC), summing to 1.7 min.", "r²SCAN relaxation (10 atoms, 192 k-points, 4 steps): 12 s on 16 vCPUs (AMD EPYC).", "r²SCAN single point with band energies (10 atoms, 196 k-points, bands at 121 k-points): 18 s on 16 vCPUs (AMD EPYC).", "r²SCAN single point with density of states (10 atoms, 147 k-points, 1,176-point k-mesh for the density of states): 12 s on 16 vCPUs (Intel Xeon).", "r²SCAN+SOC single point with density of states (10 atoms, 147 k-points, 1,176-point k-mesh for the density of states): 79 s on 16 vCPUs (AMD EPYC).", "Together these used 40 vCPU-minutes."]}}